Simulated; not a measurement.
{"formula": "La2Ti2O7", "space_group": "Cmc2_1", "property": "Seebeck coefficient against doping and temperature", "of": {"carriers": "holes"}, "method": {"name": "Boltzmann equation at a constant relaxation time, on HSE06's bands with spin–orbit coupling, as our own script fitted them to its levels and r²SCAN's", "program": "The DFT code and BoltzTraP2 26.3.1", "known_error": "In our only tests with gaps over 1 eV in r²SCAN, on three oxides and TiCoSb, whose gaps reach 2.2 eV, it fell short of all 14 measured coefficients, typically by a third. Our checks add no k-points between the lines that a note describes, so a value can occasionally be off by several times what they show, above all where many bands cross near an edge, as in a supercell."}, "notes": ["Each mass is that of one parabolic band with as many holes and the same conductivity or Seebeck coefficient.", "While one sign of carrier conducts, the coefficient depends on how the relaxation time changes with energy, and not on its length. The second set of values has scattering in proportion to the density of states, which in doped crystals missed measurements by more, nearly always falling short, and sometimes had the wrong sign.", "Doping only moves the Fermi level in the static crystal's bands, which is crude at 10²¹ per cm³. Phonon drag and polarons are left out, and whether the crystal can be so doped or so heated isn't calculated.", "The remaining notes are on the crystal's structure and ground state.", "A real form can lie above another if it is made at high pressure or temperature. DFT can also misrank two forms, as r²SCAN puts rutile above anatase, and hcp Co above bcc.", "In a wide-gap oxide of Ti, V, Nb, Ta, Mo or W, the gap in r²SCAN is typically 0 to 15% below the measured edge of absorption, by our tests."], "caution": "Some of these results are doubtful; see the notes after them.", "values": {"net_doping_per_cm3": [1e+18, 1e+19, 1e+20, 1e+21], "seebeck_coefficient_microvolt_per_K": {"300 K": [702, 503, 305, 109], "600 K": [772, 574, 376, 184], "900 K": [823, 624, 426, 232]}, "seebeck_coefficient_with_scattering_by_density_of_states_microvolt_per_K": {"300 K": [692, 494, 295, 86], "600 K": [738, 540, 341, 141], "900 K": [779, 581, 383, 185]}, "seebeck_coefficient_by_axis_microvolt_per_K": {"a": {"300 K": [701, 502, 303, 104], "600 K": [761, 563, 365, 170], "900 K": [806, 608, 410, 214]}, "b": {"300 K": [null, null, null, null], "600 K": [null, null, null, null], "900 K": [null, null, null, null]}, "c": {"300 K": [700, 502, 305, 130], "600 K": [816, 618, 421, 237], "900 K": [875, 676, 478, 285]}}, "conductivity_over_relaxation_time_1e18_per_ohm_m_s": {"300 K": [0.007, 0.07, 0.69, 5.9], "600 K": [0.005, 0.05, 0.5, 4.4], "900 K": [0.0038, 0.037, 0.37, 3.4]}, "conductivity_over_relaxation_time_by_axis_1e18_per_ohm_m_s": {"a": {"300 K": [0.019, 0.19, 1.8, 16], "600 K": [0.013, 0.13, 1.3, 11], "900 K": [0.0089, 0.089, 0.88, 8.0]}, "b": {"300 K": [null, null, null, null], "600 K": [null, null, null, null], "900 K": [null, null, null, null]}, "c": {"300 K": [0.0022, 0.022, 0.22, 1.8], "600 K": [0.0019, 0.019, 0.19, 1.8], "900 K": [0.0018, 0.018, 0.18, 1.7]}}, "fermi_level_below_the_valence_band_top_eV": {"300 K": [-0.16, -0.1, -0.04, 0.04], "600 K": [-0.37, -0.25, -0.13, 0.0], "900 K": [-0.6, -0.43, -0.25, -0.06]}, "conductivity_mass_in_electron_masses": {"300 K": [4.0, 4.0, 4.1, 4.7], "600 K": [5.6, 5.6, 5.7, 6.3], "900 K": [7.5, 7.5, 7.6, 8.2]}, "seebeck_mass_in_electron_masses": {"300 K": [5.0, 5.0, 4.9, 4.0], "600 K": [4.3, 4.3, 4.3, 4.2], "900 K": [4.3, 4.3, 4.3, 4.2]}, "highest_power_factor_over_relaxation_time_1e10_W_per_m_K2_s": {"300 K": 9.0, "600 K": 15, "900 K": 19}, "doping_at_that_power_factor_per_cm3": {"300 K": 4e+20, "600 K": 1e+21, "900 K": 1e+21}, "seebeck_coefficient_at_that_power_factor_microvolt_per_K": {"300 K": 185, "600 K": 184, "900 K": 232}, "gap_of_these_bands_eV": 4.43}, "structure": {"cell": {"a": 3.909, "b": 25.591, "c": 5.581}, "sites": [["La", "4a", 0, 0.0525, 0], ["La", "4a", 0, 0.2022, 0.4169], ["Ti", "4a", 0, 0.337, 0.458], ["Ti", "4a", 0, 0.4392, 0.9972], ["O", "4a", 0, 0.0497, 0.527], ["O", "4a", 0, 0.1536, 0.9998], ["O", "4a", 0, 0.2805, 0.6734], ["O", "4a", 0, 0.2975, 0.1935], ["O", "4a", 0, 0.383, 0.8089], ["O", "4a", 0, 0.4077, 0.3166], ["O", "4a", 0, 0.4889, 0.7369]], "relaxed_in": "r²SCAN", "starting_structure": "a measured one from the Crystallography Open Database"}, "ground_state": {"method": "r²SCAN", "program": "dft", "energy_above_hull_meV_per_atom": 7, "magnetic_order": "none"}, "notes_on_the_results": {"notes": ["The bands are r²SCAN's, corrected by a fit to HSE06's own levels at 36 k-points. Near the edges the fit misses a point that is left out of it by about 4 meV, on average.", "The bands have a gap of 4.43 eV, against a gap of 3.28 eV in r²SCAN with spin–orbit coupling. HSE06 places f bands only roughly, so these results would be unreliable if the narrow f bands of La lay near a band edge, which this calculation doesn't tell.", "The sums count the calculated bands' states within 1.2 eV of the band edges, with BoltzTraP2's limit on the Fermi function's argument (fd._FD_XMAX) set to 60. For the second set, our script finds the mean squared velocity at each energy in bins of 0.005 meV, on up to eight randomly shifted k-meshes.", "BoltzTraP2 interpolated the bands from 486 k-points that symmetry leaves distinct, and misses further points near the edges by about 1 meV. The crystal's lattice planes lie up to 12.8 Å apart, so each k-point near a band edge was put on a line of 16 across the zone, at right angles to those planes. As a check, the sums were repeated with lines of half as many, and with a Fourier series that is smoother from one line to the next, each time with other random shifts. That changes the given tables of Seebeck coefficients and conductivities by 4% or less, with a coefficient's size taken as at least 86 μV/K and at most 500. Any that it changes by over 5%, or doesn't give, is null, as is an axis's coefficient wherever its conductivity is. So is any mass or power factor that rests on one, or itself changes by over 10%, or whose best doping isn't settled. The values along an axis are null wherever it conducts under 2% as well as the best, since the fit's errors of a few meV can exceed the bands' own dispersion along it.", "The values without an axis are for grains of all orientations side by side. It can conduct under 5% as well along b as it does at best, so the coefficient there is of little use.", "The highest power factor is sought among the dopings of 10¹⁷ to 10²¹ per cm³ that give the coefficient the carriers' own sign, and leave the Fermi level within 0.5 eV of the gap. At 600 and 900 K it is still rising at one of those limits.", "The remaining notes are on the crystal's structure and ground state.", "The crystal lies 7 meV per atom above another structure of this formula, a measured one (COD 1001022) in space group P2_1."]}, "run_times": {"this_property": ["r²SCAN+SOC single point with band energies, 10 runs (22 atoms, 40 k-points): from 22 s (bands at 6 k-points) to 3.6 min (bands at 75 k-points) on 16 vCPUs, summing to 16 min.", "Gaussian-process model of a hybrid's correction to the bands, 3 runs: 1 to 2 s each on 4 vCPUs (AMD EPYC), summing to 4 s.", "HSE06+SOC single point with band energies, 3 runs (22 atoms, 15 k-points, light settings): from 2.5 min (bands at 9 k-points) to 3.9 min (bands at 12 k-points) on 32 vCPUs (AMD EPYC), summing to 9.1 min.", "BoltzTraP2, band interpolation and Boltzmann transport, 3 runs (22 atoms, 46 bands): from 58 s (272 irreducible k-points) to 92 s (486 irreducible k-points) on 4 vCPUs (AMD EPYC), summing to 3.7 min.", "Together these used 9.2 vCPU-hours."]}}